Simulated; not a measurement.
{"formula": "CrNiB", "space_group": "C2/m", "property": "magnetic ordering temperature, exchange couplings and magnons", "method": {"name": "r²SCAN linear response, with a classical Monte Carlo", "program": "The DFT code and UppASD 6.0.2"}, "notes": ["The spins are turned slightly, with all the electrons free to relax, and the energy is mapped on E = −Σ J e·e over pairs of unit vectors, so a positive J favours parallel spins.", "The Curie–Weiss temperature is much rougher than an ordering temperature, and can have the wrong sign where couplings compete.", "A coupling's neighbours are the number of such pairs that an atom of its first site has, on average.", "The remaining notes are on the crystal's structure and ground state.", "r²SCAN puts the magnetic metals Cr, Fe and Co too low in energy beside many of their compounds, so one that has been made can seem unstable, most of all where that element is among its competing phases.", "r²SCAN can give a metal moments that are too large, or that the real one lacks, and can choose the wrong order."], "caution": "Some of these results are doubtful; see the notes after them.", "values": {"neel_temperature_K": 662, "mean_field_temperature_K": 951, "curie_weiss_temperature_K": -1320, "model_keeps_the_order": true, "magnon_bandwidth_meV": 314, "fastest_magnon_speed_km_per_s": 94, "slowest_magnon_speed_km_per_s": 34, "mean_spins_with_what_they_induce_μB": {"Cr": 2.05}, "chief_couplings": [{"pair": "Cr–Cr", "distance_Å": 2.66, "neighbours": 2, "spins": "opposed", "J_meV": -67.6}, {"pair": "Cr–Cr", "distance_Å": 2.79, "neighbours": 1, "spins": "opposed", "J_meV": -38.5}, {"pair": "Cr–Cr", "distance_Å": 3.0, "neighbours": 2, "spins": "parallel", "J_meV": -28.2}, {"pair": "Cr–Cr", "distance_Å": 3.33, "neighbours": 1, "spins": "opposed", "J_meV": -35.7}, {"pair": "Cr–Cr", "distance_Å": 4.09, "neighbours": 2, "spins": "opposed", "J_meV": -5.0}, {"pair": "Cr–Cr", "distance_Å": 4.3, "neighbours": 4, "spins": "parallel", "J_meV": 5.8}, {"pair": "Cr–Cr", "distance_Å": 4.48, "neighbours": 2, "spins": "opposed", "J_meV": -14.9}, {"pair": "Cr–Cr", "distance_Å": 5.99, "neighbours": 2, "spins": "parallel", "J_meV": 19.4}]}, "structure": {"cell": {"a": 8.071, "b": 2.996, "c": 5.728, "beta": 126.15}, "sites": [["Cr", "4i", 0.0822, 0, 0.3437], ["Ni", "4i", 0.3163, 0, 0.9053], ["B", "4i", 0.3741, 0, 0.3366]], "relaxed_in": "r²SCAN", "starting_structure": "a calculated one from the Alexandria database"}, "ground_state": {"method": "r²SCAN", "program": "dft", "energy_above_hull_meV_per_atom": 31, "magnetic_order": "antiferromagnetic"}, "notes_on_the_results": {"notes": ["The state that began with all its spins parallel has lost its moments, and lies 127 meV per spin above this order in r²SCAN, which is far less than parallel spins do in the model. So its spins don't follow the model, and none of these values can be relied on.", "In this calculation it is a metal.", "All of one atom's couplings add up to: Cr +246 meV. In such a sum each counts as positive where it favours this order. The model fades them out between 12 and 24 Å, and each sum is of the faded ones, though the chief couplings are given whole. In the model, parallel spins lie 293 meV per spin above this order, with the structure held.", "In the model this order is stable against every small turn, so no spiral, canting or other order lies lower.", "Couplings that oppose this order cancel 40% of those that favour it. The Monte Carlo's figure is sensitive to errors in that share.", "The magnons are from linear spin-wave theory without anisotropy. The higher magnons would be broadened by the electrons' spin flips.", "The response is on a k-mesh of 1,728 points, with a smearing of 0.1 eV.", "A metal's distant couplings converge slowly. In our test on 142 metals of up to 16 atoms, by the force theorem, a k-mesh 1.5 times as fine, with the couplings faded out by 36 Å, changed the mean-field temperature by a median 1%. It changed those stiffnesses and magnon speeds that we would give as values by a median 3%, and one in ten by over 14%, and it reversed the order's stability against small turns in 9 of the metals."]}, "run_times": {"this_property": ["r²SCAN single point (6 atoms, 288 k-points, spin-polarised, light settings): 13 s on 4 vCPUs (AMD EPYC).", "r²SCAN single point with exchange couplings (6 atoms, 1,728 k-points, spin-polarised): 25 min on 8 vCPUs (Intel Xeon).", "UppASD, classical Heisenberg Monte Carlo temperature scan with the model's ground state and spin waves (2 spins and 2,072 couplings per cell, supercells of some thousands of spins): 6.8 min on 4 vCPUs (Intel Xeon).", "Together these used 3.8 vCPU-hours."]}}